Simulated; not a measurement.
{"formula": "Sr2AgF6", "space_group": "P-1", "property": "relaxed structure and formation energy", "method": {"name": "r²SCAN", "program": "dft", "known_error": "On oxides and halides in our tests, it missed measured formation enthalpies by 0.07 eV per atom and volumes by 1% on average. Its competing phases and elements may have used any of our builds. Put on one zero, their energies agreed within 0.13 meV per atom in nine of ten, but about one magnetic run in fifty ended in another state."}, "notes": ["A learned potential took the relaxation's first steps, and DFT finished it. No distortion of lower symmetry was looked for, except any that an order of spins or orbitals brings, so the crystal may be unstable against one.", "The hull is built from a list of measured and predicted phases of these elements, in the same method. Most of those were relaxed by a learned potential and then loosely by DFT, which in a few left the potential's cell as it was.", "In our tests the cohesive energies of 22 transition metals missed by 0.4 eV per atom on average, and a compound carries its elements' errors in proportion.", "A label such as F1 counts that element's sites, in the structure's order.", "The formation energy is relative to fcc Ag, fcc Sr (ferromagnetic in r²SCAN, unlike the real metal; the moments lower that metal by about 8 meV per Sr atom) and F₂ molecules.", "Its gap is called direct or indirect in the zone of the magnetic cell, which is twice as large as the crystal's primitive cell and folds its bands.", "r²SCAN can choose the wrong magnetic order, or give one to a crystal that really has none."], "caution": "Some of these results are doubtful; see the notes after them.", "values": {"formation_energy_eV_per_atom": -3.233, "energy_above_hull_meV_per_atom": 47, "cohesive_energy_eV_per_atom": 4.54, "band_gap_eV": 1.31, "gap_is_direct": false, "least_direct_gap_eV": 1.41, "density_g_per_cm3": 4.71, "volume_Å3_per_atom": 15.54, "magnetic_order": "antiferromagnetic", "kind_of_order_is_decided_in_this_method": true, "net_moment_μB_per_formula_unit": 0.0, "dimensions_of_bonding": 3, "is_polar": false, "nearest_neighbours_Å": {"Ag–F": 2.12, "Sr–F": 2.39}, "neighbours": {"Ag": "8 F (4 at 2.12 to 2.16 and 4 at 2.72 to 2.82 Å) [distorted AgF₈ cube]", "Sr": "8 F at 2.39 to 2.62 Å [SrF₈ cube]", "F1": "3 Sr (1 at 2.39, 1 at 2.41 and 1 at 2.45 Å) and 1 Ag at 2.72 Å", "F2": "1 Ag at 2.16 Å and 3 Sr (1 at 2.54, 1 at 2.61 and 1 at 2.62 Å)", "F3": "2 Ag at 2.12 and 2.82 Å and 2 Sr at 2.49 and 2.53 Å"}, "shortest_distances_of_other_pairs_Å": {"Ag–Sr": 3.78, "Sr–Sr": 3.84}, "lowest_mixture_of_other_formulas": [{"formula": "SrAgF4", "space_group": "I4/mcm", "share_of_atoms": 0.667, "formation_energy_eV_per_atom": -2.799, "structure_is_by_analogy": true}, {"formula": "SrF2", "space_group": "Fm-3m", "share_of_atoms": 0.333, "formation_energy_eV_per_atom": -4.24, "structure_is_from": "the Materials Project"}], "energy_above_that_mixture_meV_per_atom": 47}, "structure": {"cell": {"a": 4.114, "b": 5.662, "c": 6.735, "alpha": 108.13, "beta": 106.88, "gamma": 95.03}, "sites": [["Ag", "1a", 0, 0, 0], ["Sr", "2i", 0.3312, 0.3316, 0.6682], ["F", "2i", 0.149, 0.4516, 0.3388], ["F", "2i", 0.1936, 0.9481, 0.3156], ["F", "2i", 0.4368, 0.245, 0.0194]], "relaxed_in": "r²SCAN", "before_relaxation": {"source": "a calculated one from the Alexandria database", "space_group": "Immm", "cell": {"a": 4.028, "b": 5.736, "c": 12.342}, "sites": [["Ag", "2a", 0, 0, 0], ["Sr", "4i", 0, 0, 0.3337], ["F", "4h", 0, 0.2687, 0.5], ["F", "8l", 0, 0.2457, 0.1642]]}}, "notes_on_the_results": {"notes": ["The crystal's relaxation began in space group Immm with 9 atoms in the primitive cell, and didn't keep that symmetry.", "Through its 8 F, Ag shares edges with 2 Ag and 10 Sr. Through its 8 F, Sr shares edges with 5 Ag and 7 Sr.", "Another structure of this formula, one built by analogy with a form of Sr₂CuF₆, in space group Cmce, lies 44 meV per atom below the crystal. That structure has a formation energy of −3.277 eV per atom and 15.7 Å³ per atom, and is listed with 18 atoms in its primitive cell. On its own mesh of k-points, that structure's gap is 1.4 eV in r²SCAN (a full calculation may find another magnetic order, and a gap that differs by about 1 eV).", "Without a U, the gap in r²SCAN of a compound with moments on an open d shell can be several times too narrow."]}, "run_times": {"relaxation_and_ground_state": ["The learned potential PET-MAD, first guess at the structure, which DFT may not use (9 atoms): 12 s on 4 vCPUs (Intel Xeon).", "r²SCAN single point, 9 runs (9 atoms): from 7 s (192 k-points, light settings) to 21 s (288 k-points, spin-polarised, light settings) on 4 vCPUs, summing to 2.1 min.", "r²SCAN single point, 15 runs (spin-polarised): from 6 s (18 atoms, 96 k-points, light settings) to 37 s (36 atoms, 72 k-points) on 16 vCPUs (AMD EPYC), summing to 3.8 min.", "r²SCAN relaxation, 8 runs (spin-polarised): from 11 s (9 atoms, 243 k-points, 7 steps) to 70 s (36 atoms, 36 k-points, 10 steps) on 16 vCPUs (AMD EPYC), summing to 3.7 min.", "r²SCAN single point, 14 runs (spin-polarised): from 9 s (9 atoms, 64 k-points, light settings) to 90 s (18 atoms, 192 k-points) on 4 vCPUs (Intel Xeon), summing to 7.8 min.", "r²SCAN single point (36 atoms, 96 k-points, spin-polarised): 2.0 min on 16 vCPUs (Intel Xeon).", "r²SCAN relaxation (18 atoms, 32 k-points, spin-polarised, 2 steps): 29 s on 4 vCPUs (Intel Xeon).", "r²SCAN single point with band energies (18 atoms, 192 k-points, bands at 127 k-points, spin-polarised): 6.7 min on 16 vCPUs (Intel Xeon).", "r²SCAN single point with band energies (18 atoms, 192 k-points, bands at 74 k-points, spin-polarised): 2.0 min on 4 vCPUs (Intel Xeon).", "Together these used 5.2 vCPU-hours."]}}